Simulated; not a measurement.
{"formula": "Ta4AlC3", "space_group": "P6_3/mmc", "property": "the optical frequencies, with the atoms that move in each", "method": {"name": "lattice dynamics at Γ, starting from the crystal as relaxed in PBEsol", "program": "our DFT code", "run_in": "PBEsol", "as_run": ["Our DFT code calculated the vibrations at Γ by perturbation theory in PBEsol, for the relaxed crystal."], "in_general": "The harmonic frequencies at the zone centre of the primitive cell are calculated in the ground state's own method and magnetic order, for a metal or an insulator. They leave out the longitudinal shift, anharmonicity and the rest of the zone, so they can't show that a crystal is stable. Against 15 or more crystals' measurements, r²SCAN's and HSE06's highest frequency was typically 2 or 3% off, more if soft. Our DFT code gives the force constants, or VASP the forces on displaced atoms, from which our own scripts take them. The scripts impose the crystal's symmetry and the acoustic sum rule, and find the modes.", "caveats": ["Two forms have this group. This is β, with some Ta in trigonal prisms of C, and α is calculated apart."]}, "notes": ["Our DFT code calculated the vibrations at Γ by perturbation theory in PBEsol, for the relaxed crystal."], "structure": {"cell": {"a": 3.077, "c": 24.485}, "sites": [["Ta", "4f", "1/3", "2/3", 0.0546], ["Ta", "4f", "1/3", "2/3", 0.659], ["Al", "2c", "1/3", "2/3", 0.25], ["C", "2a", 0, 0, 0], ["C", "4e", 0, 0, 0.1101]], "relaxed_in": "PBEsol", "starting_structure": "a calculated one from the Materials Project"}, "values": {"lowest_optical_vibration_at_Γ_in_cm⁻¹": 41, "highest_vibration_at_Γ_without_the_longitudinal_shift_in_cm⁻¹": 726}, "notes_on_the_results": {"notes": ["Optical vibrations at Γ in cm⁻¹, each with the element that has the largest share of its kinetic energy: 41 (×2, 95% Ta), 49 (×2, 92% Ta), 62 (95% Ta), 72 (×2, 97% Ta), 96 (92% Ta), 101 (×2, 95% Ta), 109 (×2, 99% Ta), 128 (98% Ta), 132 (×2, 97% Ta), 135 (×2, 100% Ta), 165 (96% Ta), 182 (99% Ta), 184 (×2, 93% Al), 184 (×2, 92% Al), 205 (99% Ta), 210 (100% Ta), 342 (93% Al), 345 (93% Al), 572 (95% C), 574 (×2, 96% C), 574 (×2, 96% C), 576 (95% C), 640 (×2, 98% C), 640 (×2, 98% C), 652 (×2, 97% C), 652 (×2, 97% C), 663 (98% C), 664 (98% C), 724 (99% C), 726 (99% C).", "Each element's frequency in cm⁻¹, if one of its atoms moved in every primitive cell, all in step, with the other atoms held, as a root mean square over sites and directions: Ta 149, Al 242 and C 626. That leaves out the forces between an atom and its own copies, the nearest 3.1 Å away, so an atom that moved alone could be far faster. The root mean square of all the frequencies at Γ, with the three acoustic ones as zero, is 406 cm⁻¹."]}, "run_times": {"this_calculation": ["Our DFT code, PBEsol DFPT Γ-point phonons with their ground state (16 atoms, 512 k-points): 2.6 min on 16 vCPUs (AMD EPYC)."]}}